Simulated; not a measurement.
{"material": "amorphous SiO₂/largely crystalline HfO₂ with an oxide layer of 50% In and 50% Th", "family": "dipole layers between amorphous silica and largely crystalline hafnia", "design": {"dopant": "Th", "codopant": "In", "share": 50}, "added_cations_1e14_per_cm2": {"In": 3.63, "Th": 3.63}, "method": "Learned potentials made this structure. NEP89 quenched the two films, and PET-MAD relaxed them, and then, with every mass set to 25 u, melted the middle of the stack at 5000 K, held it at 3200 K for 4.5 ps, cooled it to 1400 K in 9 ps and then to 100 K, and relaxed it. r²SCAN at 500 eV (PAW, Γ point, dipole correction) then relaxed it for up to 12 steps, towards 0.12 eV/Å. Atoms tagged 0 stayed where the potentials put them, and those tagged 2 moved as one body. The undoped stacks' and crystalline oxides' values were calculated beforehand in the DFT code, with the same PAW files. A threshold shift is the vacuum step of a blank, which is the same stack with a layer of HfO₂, less this stack's.", "check_against_measurements": "This method missed its check: for six elements, differences between mean shifts were 0.32 V off, where 0.25 was allowed and predicting no change gives 0.44. That supports a large change's direction, and not its size. The other quantities are unchecked. No measured shift was compared for In. No measured shift was compared for Th.", "limits": "There is no silicon channel, gate metal or fixed charge, and the layer was put at the interface by hand. The potentials have no explicit long-range electrostatics. PET-MAD's energies favour large dipoles more than r²SCAN's do, so it probably exaggerates differences between layers. The slab's free faces can set its gap. The melt's height is fixed by an assumed volume for each oxide, which the added thickness mostly repeats.", "note": "This is one small glass. Its step scatters from glass to glass by 0.6 to 1.2 V, depending on the layer, so only the mean of many is a prediction. A state's shares are as the DFT code divides it among the atoms, and another division would give other shares.", "zero_of_the_shifts": "The blank only adds HfO₂ to HfO₂, which should shift nothing, yet its vacuum step lies 0.26 ± 0.05 V from that of the stack with no layer, for an unknown cause. So the zero of these shifts is unsure by about that much, and those from the blank were mostly more negative than the measured ones. This layer's mean shift is negative from the blank and positive from the stack with no layer, so the calculation doesn't show which way it moves a threshold.", "threshold_shift_of_all_cells_V": {"mean": -0.2, "standard_error": 0.065, "cells": 126, "mean_from_the_stack_with_no_layer": 0.063}, "r2SCAN": {"vacuum_step_hafnia_less_silica_eV": -2.122, "slab_gap_eV": 3.987, "highest_filled_state_shares": {"Si": 0.03, "O": 0.95, "Hf": 0.0, "In": 0.01, "Th": 0.01}, "lowest_empty_state_shares": {"Si": 0.04, "O": 0.59, "Hf": 0.05, "In": 0.25, "Th": 0.07}, "threshold_shift_V": 0.338, "largest_force_left_eV_per_angstrom": 0.087, "dopants": {"In": {"effective_coordination_number": 4.34, "oxygen_bond_angstrom": 2.073, "share_of_its_oxygens_on_Si": 0.59, "share_of_its_oxygens_on_Hf": 0.47}, "Th": {"effective_coordination_number": 5.71, "oxygen_bond_angstrom": 2.327, "share_of_its_oxygens_on_Si": 0.45, "share_of_its_oxygens_on_Hf": 0.55}}, "Si_O_Si_bridges": 37, "oxygens_on_one_Si": 22, "O_O_bonds": 0}, "structure_from_the_learned_potentials": {"cell_angstrom": [10.5, 10.5, 29.0], "elements": "Si Si Si O O Si O Si O O O O O Si O Si O Si O O O Si O O Si O O O O O Si Si Si O Si Si O Si O O O O Si O Si O O O O O Si Si O O O Si Si O O O Si O O Si O O O O O O O O O O Hf O Hf Hf Hf O O Hf O O O O O O Hf Hf O Hf Hf O O Hf Hf O O Hf Hf Hf O O O Hf O Hf O Hf Hf O O O O O Hf O O Hf O O O O O O O O O O Hf O O O O O Hf O O Hf O O O Hf O O O In O Th O O In O O In O O O O Th O Th In O Th", "tags": "0111111110000101010111011111001000110011111001111100000000010000100101112111222211211221122121221212212121112212111211221111212112112221212222211111111111111111111111", "positions_angstrom": [[6.223, 4.49, 6.469], [5.605, 4.357, 9.396], [2.628, 3.644, 12.204], [4.866, 9.275, 13.168], [10.445, 6.048, 12.848], [2.651, 5.341, 9.702], [1.258, 4.768, 9.111], [9.903, 5.86, 14.374], [2.836, 4.97, 11.283], [4.187, 0.811, 5.818], [7.568, 8.087, 5.92], [6.368, 3.982, 7.997], [7.666, 4.291, 5.721], [9.784, 7.158, 11.846], [9.73, 7.758, 7.401], [5.044, 1.982, 11.311], [4.166, 2.169, 8.013], [2.32, 0.137, 15.504], [9.373, 4.705, 7.656], [2.098, 1.748, 15.438], [4.057, 2.741, 12.341], [5.084, 7.715, 13.672], [4.89, 8.663, 6.274], [3.491, 7.272, 13.852], [0.873, 4.312, 18.271], [6.308, 5.419, 10.418], [6.741, 9.627, 10.555], [0.451, 8.046, 18.696], [3.679, 10.112, 8.112], [10.27, 10.38, 7.129], [6.939, 9.453, 8.932], [9.988, 9.17, 8.143], [6.169, 7.696, 6.729], [6.127, 0.39, 8.294], [7.323, 0.034, 11.777], [6.926, 5.774, 11.885], [9.416, 6.224, 5.372], [9.2, 7.764, 5.867], [9.54, 3.436, 9.936], [4.074, 4.845, 9.047], [5.69, 7.815, 15.162], [0.131, 7.229, 10.462], [1.45, 8.063, 9.951], [8.571, 9.499, 8.82], [10.389, 3.931, 8.668], [8.262, 6.654, 11.578], [8.789, 0.712, 11.619], [1.614, 2.66, 11.482], [2.568, 6.962, 9.533], [1.724, 9.974, 14.132], [9.216, 4.729, 6.025], [3.746, 9.859, 6.492], [6.428, 7.874, 8.353], [5.076, 3.48, 5.864], [2.205, 9.547, 5.952], [0.645, 10.102, 5.796], [0.906, 2.618, 6.126], [0.977, 9.071, 8.763], [0.717, 1.18, 5.324], [5.709, 2.988, 10.268], [3.995, 2.358, 6.392], [5.842, 6.102, 6.431], [2.51, 2.918, 6.0], [4.596, 0.791, 8.775], [4.316, 0.869, 10.368], [0.59, 2.769, 7.746], [10.373, 3.712, 5.45], [2.031, 9.104, 11.015], [10.183, 8.895, 5.101], [2.148, 5.366, 18.325], [6.181, 1.185, 12.178], [5.863, 6.768, 12.651], [9.584, 4.621, 22.077], [7.145, 4.491, 12.886], [6.317, 7.151, 19.772], [3.98, 0.02, 15.652], [0.835, 0.486, 22.37], [6.084, 8.394, 23.467], [2.58, 3.148, 23.469], [6.084, 9.868, 22.078], [3.452, 7.484, 17.753], [9.548, 1.851, 19.82], [6.083, 1.896, 21.884], [8.16, 8.348, 19.678], [4.334, 6.248, 20.112], [4.332, 1.851, 23.842], [0.834, 1.856, 23.842], [7.751, 0.73, 20.233], [6.075, 2.172, 19.595], [9.584, 3.15, 23.47], [2.585, 9.871, 22.084], [9.56, 6.81, 19.543], [6.081, 3.146, 23.469], [8.083, 3.113, 19.472], [0.834, 7.104, 23.843], [9.587, 8.399, 23.471], [10.403, 2.583, 15.522], [2.584, 1.898, 21.884], [7.955, 1.535, 14.579], [4.333, 0.484, 22.369], [4.331, 5.733, 22.363], [7.36, 7.108, 16.158], [6.087, 7.144, 21.88], [1.002, 3.685, 16.802], [7.83, 1.851, 23.841], [0.923, 9.972, 18.466], [9.464, 4.288, 14.484], [2.669, 2.002, 19.843], [7.835, 7.101, 23.836], [0.833, 5.738, 22.367], [7.648, 9.922, 18.516], [0.83, 4.298, 23.896], [0.844, 0.674, 20.258], [8.682, 3.143, 16.617], [2.469, 0.959, 18.188], [4.332, 4.292, 23.89], [7.899, 4.529, 17.859], [0.837, 6.098, 20.35], [9.59, 1.9, 21.886], [2.584, 8.397, 23.469], [9.915, 4.941, 18.546], [7.804, 5.802, 20.2], [2.558, 9.133, 19.516], [9.534, 0.332, 18.44], [7.832, 4.294, 23.892], [8.687, 6.91, 14.696], [9.586, 9.871, 22.083], [7.441, 9.276, 16.569], [6.164, 0.835, 18.053], [6.083, 4.618, 22.077], [2.439, 7.122, 19.629], [5.604, 2.485, 14.936], [4.335, 7.099, 23.836], [2.582, 7.148, 21.882], [9.594, 7.15, 21.883], [4.378, 0.79, 20.163], [7.832, 5.733, 22.365], [4.133, 3.3, 19.625], [2.58, 4.62, 22.081], [7.833, 0.483, 22.37], [4.336, 9.541, 23.894], [7.832, 9.543, 23.895], [0.836, 9.546, 23.899], [7.417, 3.55, 14.678], [5.844, 8.951, 19.098], [7.061, 5.066, 15.932], [6.105, 3.597, 18.153], [2.854, 9.02, 12.745], [7.443, 9.723, 13.2], [9.712, 10.3, 13.896], [0.892, 3.095, 19.395], [1.875, 9.558, 16.676], [10.108, 2.409, 11.548], [10.401, 1.927, 13.542], [8.556, 6.654, 17.667], [3.65, 3.07, 15.032], [6.099, 6.285, 17.98], [2.436, 4.12, 13.75], [9.966, 8.584, 12.56], [3.876, 4.732, 16.26], [6.188, 0.2, 14.877], [10.281, 0.643, 15.876], [2.636, 6.506, 15.918], [4.478, 4.912, 18.278], [0.59, 6.23, 15.409], [4.145, 9.852, 18.055]]}, "structure_after_r2SCAN": {"cell_angstrom": [10.5, 10.5, 29.0], "elements": "Si Si Si O O Si O Si O O O O O Si O Si O Si O O O Si O O Si O O O O O Si Si Si O Si Si O Si O O O O Si O Si O O O O O Si Si O O O Si Si O O O Si O O Si O O O O O O O O O O Hf O Hf Hf Hf O O Hf O O O O O O Hf Hf O Hf Hf O O Hf Hf O O Hf Hf Hf O O O Hf O Hf O Hf Hf O O O O O Hf O O Hf O O O O O O O O O O Hf O O O O O Hf O O Hf O O O Hf O O O In O Th O O In O O In O O O O Th O Th In O Th", "tags": "0111111110000101010111011111001000110011111001111100000000010000100101112111222211211221122121221212212121112212111211221111212112112221212222211111111111111111111111", "positions_angstrom": [[6.223, 4.49, 6.469], [5.582, 4.334, 9.382], [2.594, 3.649, 12.179], [4.854, 9.199, 13.161], [10.382, 5.92, 12.76], [2.647, 5.331, 9.685], [1.247, 4.771, 9.106], [9.844, 5.78, 14.295], [2.836, 4.974, 11.269], [4.187, 0.811, 5.818], [7.568, 8.087, 5.92], [6.368, 3.982, 7.997], [7.666, 4.291, 5.721], [9.774, 7.076, 11.78], [9.73, 7.758, 7.401], [5.019, 1.966, 11.308], [4.166, 2.169, 8.013], [2.286, 0.062, 15.444], [9.373, 4.705, 7.656], [2.095, 1.678, 15.37], [4.014, 2.716, 12.333], [5.037, 7.627, 13.636], [4.89, 8.663, 6.274], [3.435, 7.183, 13.744], [0.848, 4.224, 18.172], [6.278, 5.409, 10.38], [6.719, 9.603, 10.538], [0.401, 7.938, 18.569], [3.679, 10.112, 8.112], [10.27, 10.38, 7.129], [6.936, 9.45, 8.92], [9.988, 9.17, 8.143], [6.169, 7.696, 6.729], [6.127, 0.39, 8.294], [7.298, 0.004, 11.756], [6.916, 5.74, 11.834], [9.416, 6.224, 5.372], [9.2, 7.764, 5.867], [9.529, 3.439, 9.927], [4.055, 4.812, 9.023], [5.571, 7.653, 15.154], [0.131, 7.179, 10.408], [1.446, 8.035, 9.92], [8.571, 9.499, 8.82], [10.389, 3.931, 8.668], [8.238, 6.632, 11.51], [8.762, 0.678, 11.599], [1.574, 2.682, 11.45], [2.58, 6.951, 9.504], [1.713, 9.931, 14.051], [9.216, 4.729, 6.025], [3.746, 9.859, 6.492], [6.428, 7.874, 8.353], [5.076, 3.48, 5.864], [2.205, 9.547, 5.952], [0.645, 10.102, 5.796], [0.906, 2.618, 6.126], [0.977, 9.071, 8.763], [0.717, 1.18, 5.324], [5.688, 2.974, 10.271], [3.995, 2.358, 6.392], [5.842, 6.102, 6.431], [2.51, 2.918, 6.0], [4.596, 0.791, 8.775], [4.296, 0.856, 10.364], [0.59, 2.769, 7.746], [10.373, 3.712, 5.45], [2.005, 9.088, 10.981], [10.183, 8.895, 5.101], [2.113, 5.278, 18.243], [6.151, 1.152, 12.175], [5.852, 6.706, 12.626], [9.528, 4.526, 21.974], [7.146, 4.439, 12.81], [6.274, 7.053, 19.678], [3.947, -0.071, 15.613], [0.779, 0.391, 22.267], [6.028, 8.299, 23.364], [2.524, 3.052, 23.367], [6.028, 9.773, 21.975], [3.422, 7.393, 17.675], [9.493, 1.742, 19.714], [6.027, 1.8, 21.782], [8.113, 8.229, 19.544], [4.283, 6.138, 20.03], [4.276, 1.756, 23.74], [0.778, 1.761, 23.74], [7.691, 0.624, 20.135], [6.016, 2.061, 19.487], [9.527, 3.054, 23.367], [2.529, 9.776, 21.981], [9.52, 6.704, 19.422], [6.024, 3.051, 23.366], [8.028, 3.004, 19.41], [0.778, 7.009, 23.74], [9.531, 8.303, 23.368], [10.393, 2.494, 15.462], [2.528, 1.803, 21.781], [7.953, 1.468, 14.554], [4.277, 0.389, 22.266], [4.275, 5.637, 22.26], [7.292, 6.988, 16.082], [6.031, 7.049, 21.778], [1.0, 3.642, 16.688], [7.773, 1.756, 23.738], [0.85, 9.864, 18.333], [9.436, 4.199, 14.437], [2.613, 1.88, 19.736], [7.778, 7.006, 23.733], [0.777, 5.642, 22.264], [7.586, 9.815, 18.429], [0.774, 4.203, 23.793], [0.784, 0.568, 20.148], [8.69, 3.037, 16.581], [2.421, 0.832, 18.077], [4.276, 4.197, 23.788], [7.875, 4.414, 17.787], [0.785, 6.003, 20.254], [9.534, 1.805, 21.783], [2.528, 8.301, 23.366], [9.889, 4.836, 18.467], [7.761, 5.701, 20.098], [2.479, 9.036, 19.43], [9.464, 0.221, 18.349], [7.776, 4.198, 23.789], [8.592, 6.792, 14.596], [9.53, 9.776, 21.98], [7.37, 9.16, 16.495], [6.094, 0.728, 17.938], [6.027, 4.523, 21.974], [2.384, 7.026, 19.532], [5.581, 2.421, 14.859], [4.279, 7.004, 23.733], [2.526, 7.052, 21.78], [9.538, 7.055, 21.781], [4.319, 0.68, 20.068], [7.776, 5.638, 22.262], [4.065, 3.182, 19.499], [2.524, 4.525, 21.978], [7.777, 0.387, 22.267], [4.28, 9.446, 23.791], [7.776, 9.448, 23.792], [0.78, 9.451, 23.797], [7.402, 3.477, 14.583], [5.791, 8.876, 19.087], [7.023, 4.941, 15.871], [6.063, 3.503, 18.083], [2.85, 8.956, 12.688], [7.434, 9.672, 13.166], [9.709, 10.219, 13.821], [0.858, 2.98, 19.267], [1.849, 9.423, 16.569], [10.073, 2.402, 11.531], [10.399, 1.841, 13.491], [8.521, 6.522, 17.557], [3.625, 3.018, 14.956], [6.046, 6.217, 17.888], [2.388, 4.114, 13.727], [9.997, 8.475, 12.54], [3.867, 4.672, 16.172], [6.163, 0.172, 14.83], [10.335, 0.544, 15.837], [2.58, 6.414, 15.816], [4.433, 4.823, 18.184], [0.514, 6.227, 15.315], [4.087, 9.713, 17.986]]}, "run_times": ["melt and quench of 2 cells with the learned potential PET-MAD, 64 runs (166 atoms): 2,127 to 7,478 s each on 4 vCPUs (AMD EPYC, Intel Xeon).", "r²SCAN relaxation, 128 runs (166 atoms): 109 to 1,569 s each on 16 vCPUs (AMD EPYC, Intel Xeon).", "HSE06 single point, 4 runs (166 atoms): 486 to 1,029 s each on 16 vCPUs (AMD EPYC, Intel Xeon)."]}